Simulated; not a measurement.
{"material": "amorphous SiO₂/largely crystalline HfO₂ with an oxide layer of 75% Dy and 25% Rb", "family": "dipole layers between amorphous silica and largely crystalline hafnia", "design": {"dopant": "Rb", "codopant": "Dy", "share": 75}, "added_cations_1e14_per_cm2": {"Dy": 5.44, "Rb": 1.81}, "method": "Learned potentials made this structure. NEP89 quenched the two films, and PET-MAD relaxed them, and then, with every mass set to 25 u, melted the middle of the stack at 5000 K, held it at 3200 K for 4.5 ps, cooled it to 1400 K in 9 ps and then to 100 K, and relaxed it. r²SCAN in our DFT code at 500 eV (PAW, Γ point, dipole correction) then relaxed it for up to 12 steps, towards 0.12 eV/Å. Atoms tagged 0 stayed where the potentials put them, and those tagged 2 moved as one body. The undoped stacks' and crystalline oxides' values were calculated beforehand in our DFT code, with the same PAW files. A threshold shift is the vacuum step of a blank, which is the same stack with a layer of HfO₂, less this stack's. The learned potential is poor for open 4f shells, so it melted Y in place of Dy, and only the DFT relaxation tells the two apart. There Dy is trivalent, with its 4f electrons held in the core, so their levels are left out of the gap.", "check_against_measurements": "This method missed its check: for six elements, differences between mean shifts were 0.32 V off, where 0.25 was allowed and predicting no change gives 0.44. That supports a large change's direction, and not its size. The other quantities are unchecked. Measured with Dy alone, in other stacks: about −0.25 V from a 1 nm cap, of which an unknown share reached the interface (Van Elshocht et al., Journal of Vacuum Science and Technology B 27, 209, 2009). No measured shift was compared for Rb.", "limits": "There is no silicon channel, gate metal or fixed charge, and the layer was put at the interface by hand. The potentials have no explicit long-range electrostatics. PET-MAD's energies favour large dipoles more than r²SCAN's do, so it probably exaggerates differences between layers. The slab's free faces can set its gap. The melt's height is fixed by an assumed volume for each oxide, which the added thickness mostly repeats.", "note": "This is one small glass. Its step scatters from glass to glass by 0.6 to 1.2 V, depending on the layer, so only the mean of many is a prediction. A state's shares are as our DFT code divides it among the atoms, and another division would give other shares.", "caution": "Some of these results are doubtful; see the notes after them.", "zero_of_the_shifts": "The blank only adds HfO₂ to HfO₂, which should shift nothing, yet its vacuum step lies 0.26 ± 0.05 V from that of the stack with no layer, for an unknown cause. So the zero of these shifts is unsure by about that much, and those from the blank were mostly more negative than the measured ones.", "threshold_shift_of_all_cells_V": {"mean": -0.789, "standard_error": 0.092, "cells": 127, "mean_from_the_stack_with_no_layer": -0.521}, "r2SCAN": {"vacuum_step_hafnia_less_silica_eV": -2.648, "slab_gap_eV": 3.444, "highest_filled_state_shares": {"Si": 0.03, "O": 0.95, "Hf": 0.0, "Dy": 0.01, "Rb": 0.01}, "lowest_empty_state_shares": {"Si": 0.0, "O": 0.4, "Hf": 0.6, "Dy": 0.0, "Rb": 0.0}, "threshold_shift_V": 0.869, "largest_force_left_eV_per_angstrom": 0.612, "dopants": {"Dy": {"effective_coordination_number": 4.87, "oxygen_bond_angstrom": 2.226, "share_of_its_oxygens_on_Si": 0.41, "share_of_its_oxygens_on_Hf": 0.59}, "Rb": {"effective_coordination_number": 6.58, "oxygen_bond_angstrom": 2.946, "share_of_its_oxygens_on_Si": 0.67, "share_of_its_oxygens_on_Hf": 0.33}}, "Si_O_Si_bridges": 43, "oxygens_on_one_Si": 10, "O_O_bonds": 0}, "structure_from_the_learned_potentials": {"cell_angstrom": [10.5, 10.5, 29.0], "elements": "Si O O Si O O O O O O O O O O Si O O O O Si O Si O Si O O O Si O O Si O Si Si O O O O O Si O O Si Si Si Si Si O O O O O O Si Si O O O Si Si Si Si O O O O O O Si Si O O O O O Hf O O Hf Hf O O O Hf Hf O Hf O Hf O O Hf O O O O O O O O O O Hf Hf O Hf O Hf Hf Hf O O Hf O O O O O O O O Hf O O O O O O Hf O O Hf O Hf Hf O Hf O Hf Hf Hf O O O Dy Dy Dy O O O Rb O Dy Rb Dy O O Dy O O O O", "tags": "011000001100101101111111010100100110011011101011111001101100001100000110122221121212221222111222221221211121111121112211121121211222111122212122111111111111111111", "positions_angstrom": [[5.218, 5.362, 7.898], [1.244, 6.194, 11.695], [8.337, 3.934, 9.29], [4.324, 3.213, 6.009], [1.137, 1.319, 5.825], [6.629, 0.207, 6.027], [0.399, 10.289, 7.979], [4.559, 6.758, 7.339], [2.145, 2.61, 10.184], [4.52, 2.109, 11.374], [2.836, 3.386, 5.367], [2.194, 7.564, 6.555], [0.868, 8.165, 9.845], [7.838, 1.337, 8.145], [0.97, 2.897, 9.139], [9.519, 6.275, 10.043], [4.456, 1.588, 6.138], [9.074, 9.306, 9.682], [6.225, 6.913, 11.485], [0.337, 1.118, 12.669], [5.248, 5.503, 9.483], [4.346, 9.868, 9.349], [3.268, 0.258, 10.133], [6.078, 2.63, 11.684], [0.028, 6.51, 5.406], [10.364, 2.616, 12.845], [10.154, 7.907, 7.56], [0.194, 7.07, 10.877], [5.563, 3.87, 5.133], [4.366, 4.037, 7.432], [3.019, 1.571, 11.036], [4.326, 9.26, 6.186], [7.028, 4.199, 5.835], [9.547, 4.995, 9.044], [9.846, 8.019, 11.932], [3.38, 8.829, 8.551], [7.637, 2.713, 6.043], [5.296, 9.167, 10.462], [2.871, 0.041, 17.784], [1.472, 2.885, 6.103], [3.842, 5.838, 11.77], [7.547, 9.239, 11.835], [6.072, 8.522, 11.755], [0.607, 7.782, 6.237], [2.481, 5.651, 12.693], [0.201, 0.11, 6.358], [9.058, 9.339, 11.319], [6.032, 4.26, 11.589], [1.981, 1.082, 12.216], [6.387, 2.228, 13.199], [5.411, 8.758, 13.201], [1.792, 2.91, 7.695], [9.182, 0.542, 6.046], [5.305, 5.616, 11.104], [8.359, 2.295, 9.396], [9.522, 5.233, 7.456], [7.251, 2.047, 10.612], [10.04, 2.046, 9.375], [10.381, 8.952, 8.792], [7.81, 1.194, 6.543], [5.103, 0.162, 6.579], [3.623, 8.076, 7.125], [0.511, 4.416, 9.38], [9.884, 0.146, 11.767], [5.194, 0.178, 8.187], [0.514, 9.245, 5.522], [6.644, 5.122, 7.13], [0.252, 3.848, 5.63], [9.777, 5.136, 5.869], [3.559, 1.119, 16.685], [2.323, 4.163, 13.222], [8.309, 4.967, 5.147], [9.044, 4.86, 18.11], [5.502, 8.531, 22.042], [5.503, 5.812, 21.858], [2.005, 7.066, 23.44], [2.004, 5.813, 21.858], [5.595, 4.514, 18.451], [9.12, 6.077, 19.779], [5.5, 1.811, 23.431], [7.205, 9.892, 20.182], [3.75, 0.518, 23.796], [3.717, 9.867, 20.13], [7.251, 9.648, 22.328], [0.252, 4.404, 22.346], [1.999, 3.286, 22.049], [3.862, 8.503, 18.243], [7.248, 2.958, 23.866], [8.999, 1.811, 23.434], [9.002, 3.289, 22.053], [9.319, 2.439, 18.857], [3.582, 3.62, 18.324], [7.004, 3.77, 16.446], [7.251, 8.212, 23.862], [1.995, 0.562, 21.845], [9.006, 5.817, 21.864], [8.998, 0.564, 21.845], [2.004, 8.533, 22.042], [8.802, 10.038, 18.093], [0.25, 2.957, 23.867], [5.5, 0.56, 21.844], [3.927, 4.822, 16.522], [3.752, 4.401, 22.338], [2.234, 0.865, 19.707], [0.255, 4.772, 20.21], [5.495, 5.984, 19.847], [3.753, 8.214, 23.861], [1.922, 6.178, 19.8], [7.52, 3.546, 18.428], [0.237, 3.668, 17.738], [7.283, 7.15, 19.922], [3.69, 4.668, 20.158], [5.503, 7.064, 23.441], [5.531, 7.175, 18.208], [3.75, 7.185, 19.873], [6.993, 1.837, 19.414], [7.248, 0.516, 23.801], [3.755, 5.769, 23.813], [5.587, 9.756, 18.082], [0.636, 4.766, 15.976], [1.707, 2.518, 18.76], [3.753, 9.649, 22.324], [7.381, 4.63, 20.213], [1.964, 4.984, 18.173], [7.253, 5.77, 23.818], [0.261, 7.358, 20.033], [9.003, 8.535, 22.05], [3.921, 1.979, 19.881], [8.806, 0.736, 19.701], [5.502, 3.285, 22.046], [0.26, 5.77, 23.821], [1.998, 1.811, 23.433], [7.346, 0.315, 15.477], [5.421, 0.63, 19.618], [7.275, 8.431, 18.31], [7.071, 7.75, 16.311], [0.254, 9.651, 22.326], [0.247, 0.516, 23.801], [9.005, 7.068, 23.446], [0.115, 8.71, 18.309], [7.252, 4.403, 22.343], [10.226, 2.304, 16.39], [3.75, 2.958, 23.862], [0.257, 8.214, 23.86], [1.116, 3.052, 14.618], [6.147, 2.053, 15.268], [5.827, 5.758, 16.527], [2.432, 6.624, 13.998], [0.325, 10.303, 19.826], [4.371, 0.448, 15.456], [9.473, 6.913, 14.622], [1.937, 7.687, 18.114], [2.321, 6.239, 16.135], [2.6, 9.264, 13.59], [9.541, 0.333, 15.857], [4.026, 7.932, 16.296], [0.42, 0.503, 14.177], [5.758, 9.198, 15.277], [9.087, 7.459, 18.174], [0.204, 9.054, 16.409], [2.589, 2.3, 16.219], [4.759, 1.946, 17.51]]}, "structure_after_r2SCAN": {"cell_angstrom": [10.5, 10.5, 29.0], "elements": "Si O O Si O O O O O O O O O O Si O O O O Si O Si O Si O O O Si O O Si O Si Si O O O O O Si O O Si Si Si Si Si O O O O O O Si Si O O O Si Si Si Si O O O O O O Si Si O O O O O Hf O O Hf Hf O O O Hf Hf O Hf O Hf O O Hf O O O O O O O O O O Hf Hf O Hf O Hf Hf Hf O O Hf O O O O O O O O Hf O O O O O O Hf O O Hf O Hf Hf O Hf O Hf Hf Hf O O O Dy Dy Dy O O O Rb O Dy Rb Dy O O Dy O O O O", "tags": "011000001100101101111111010100100110011011101011111001101100001100000110122221121212221222111222221221211121111121112211121121211222111122212122111111111111111111", "positions_angstrom": [[5.218, 5.362, 7.898], [1.38, 6.33, 11.67], [8.376, 3.953, 9.314], [4.324, 3.213, 6.009], [1.137, 1.319, 5.825], [6.629, 0.207, 6.027], [0.399, 10.289, 7.979], [4.559, 6.758, 7.339], [2.147, 2.514, 10.166], [4.571, 2.161, 11.358], [2.836, 3.386, 5.367], [2.194, 7.564, 6.555], [0.913, 8.23, 9.829], [7.838, 1.337, 8.145], [0.986, 2.872, 9.128], [9.616, 6.284, 10.033], [4.456, 1.588, 6.138], [9.034, 9.23, 9.634], [6.496, 6.887, 11.276], [0.437, 0.822, 12.675], [5.318, 5.424, 9.467], [4.384, 9.833, 9.34], [3.374, 0.205, 10.228], [6.135, 2.643, 11.659], [0.028, 6.51, 5.406], [10.406, 2.224, 13.241], [10.154, 7.907, 7.56], [0.263, 7.126, 10.852], [5.563, 3.87, 5.133], [4.366, 4.037, 7.432], [3.09, 1.563, 11.04], [4.326, 9.26, 6.186], [7.028, 4.199, 5.835], [9.597, 4.998, 9.041], [9.871, 8.043, 11.89], [3.38, 8.829, 8.551], [7.637, 2.713, 6.043], [5.396, 9.091, 10.365], [3.742, -0.129, 17.552], [1.472, 2.885, 6.103], [4.045, 6.013, 11.68], [7.61, 9.321, 11.813], [6.22, 8.462, 11.609], [0.607, 7.782, 6.237], [2.68, 5.739, 12.541], [0.201, 0.11, 6.358], [9.114, 9.363, 11.256], [6.125, 4.284, 11.641], [2.087, 1.118, 12.288], [6.489, 2.196, 13.146], [5.593, 8.526, 13.062], [1.792, 2.91, 7.695], [9.182, 0.542, 6.046], [5.48, 5.636, 11.045], [8.381, 2.31, 9.368], [9.522, 5.233, 7.456], [7.279, 2.061, 10.588], [10.048, 2.051, 9.338], [10.381, 8.952, 8.792], [7.81, 1.194, 6.543], [5.103, 0.162, 6.579], [3.623, 8.076, 7.125], [0.554, 4.397, 9.396], [9.978, 0.194, 11.518], [5.194, 0.178, 8.187], [0.514, 9.245, 5.522], [6.644, 5.122, 7.13], [0.252, 3.848, 5.63], [9.777, 5.136, 5.869], [4.147, 0.887, 16.232], [2.5, 4.187, 12.85], [8.309, 4.967, 5.147], [9.934, 4.751, 17.915], [6.452, 8.46, 21.859], [6.453, 5.741, 21.675], [2.955, 6.995, 23.256], [2.954, 5.742, 21.675], [6.492, 4.391, 18.221], [10.054, 5.977, 19.573], [6.45, 1.74, 23.248], [8.188, 9.831, 20.078], [4.7, 0.447, 23.613], [4.642, 9.782, 19.953], [8.201, 9.578, 22.145], [1.202, 4.333, 22.162], [2.949, 3.215, 21.866], [4.803, 8.363, 17.99], [8.198, 2.887, 23.682], [9.949, 1.74, 23.251], [9.951, 3.218, 21.87], [10.244, 2.386, 18.848], [4.483, 3.561, 18.083], [7.831, 3.595, 16.256], [8.201, 8.142, 23.678], [2.945, 0.491, 21.661], [9.956, 5.746, 21.681], [9.948, 0.493, 21.662], [2.954, 8.462, 21.858], [9.677, 9.88, 17.912], [1.199, 2.886, 23.684], [6.45, 0.489, 21.661], [4.727, 4.75, 16.288], [4.701, 4.33, 22.155], [3.231, 0.757, 19.424], [1.189, 4.684, 20.048], [6.436, 5.858, 19.641], [4.703, 8.143, 23.677], [2.852, 6.104, 19.625], [8.415, 3.424, 18.205], [1.096, 3.531, 17.561], [8.22, 7.043, 19.654], [4.638, 4.569, 20.005], [6.452, 6.994, 23.257], [6.462, 6.989, 17.954], [4.701, 7.095, 19.647], [7.868, 1.589, 18.865], [8.198, 0.445, 23.618], [4.705, 5.698, 23.63], [6.53, 9.579, 17.961], [1.544, 4.556, 15.849], [2.684, 2.367, 18.349], [4.702, 9.578, 22.141], [8.269, 4.507, 20.019], [2.863, 4.898, 18.029], [8.203, 5.699, 23.635], [1.174, 7.265, 19.849], [9.953, 8.464, 21.867], [4.962, 1.84, 19.436], [9.762, 0.608, 19.493], [6.452, 3.214, 21.863], [1.21, 5.699, 23.638], [2.948, 1.74, 23.249], [8.091, 0.104, 15.298], [6.43, 0.389, 19.522], [8.21, 8.22, 17.94], [7.949, 7.567, 16.02], [1.203, 9.58, 22.143], [1.197, 0.445, 23.618], [9.955, 6.997, 23.263], [1.05, 8.629, 18.105], [8.201, 4.332, 22.16], [10.886, 2.213, 16.277], [4.699, 2.888, 23.678], [1.206, 8.143, 23.677], [1.68, 2.923, 14.344], [6.876, 1.862, 15.161], [6.663, 5.573, 16.259], [2.711, 6.588, 13.926], [1.273, 10.249, 19.588], [5.209, 0.124, 15.278], [10.328, 6.919, 14.534], [2.852, 7.577, 17.915], [3.113, 6.161, 16.0], [3.05, 9.333, 13.678], [10.261, 0.2, 15.731], [4.938, 7.711, 16.07], [0.528, -0.288, 13.807], [6.568, 9.0, 14.909], [10.059, 7.319, 17.908], [1.136, 9.025, 16.252], [2.906, 1.451, 15.441], [5.157, 2.081, 16.791]]}, "notes_on_the_results": {"known_limit": "Where our DFT code holds a lanthanide's 4f shell in the core, it uses pslibrary's PAW files with an added f projector. That projector was set by agreement with VASP, so a repeat in VASP isn't wholly independent. "}, "run_times": ["melt and quench of 2 cells with the learned potential PET-MAD, 64 runs (162 atoms): 2,013 to 7,165 s each on 4 vCPUs (AMD EPYC, Intel Xeon).", "r²SCAN relaxation in our DFT code, 127 runs (162 atoms): 134 to 1,082 s each on 16 vCPUs (AMD EPYC, Intel Xeon).", "HSE06 single point in our DFT code, 4 runs (162 atoms): 441 to 840 s each on 16 vCPUs (AMD EPYC, Intel Xeon)."]}